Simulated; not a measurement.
{"formula": "Ca2Pt3CuSb4", "space_group": "P-4m2", "property": "relaxed structure and formation energy", "method": {"name": "r²SCAN", "program": "our DFT code", "known_error": "On compounds other than oxides and halides in our tests, it missed measured formation enthalpies by 0.06 eV per atom and volumes by 1.6% on average. Its competing phases and elements may have used any of our builds. Put on one zero, their energies agreed within 0.13 meV per atom in nine of ten, but about one magnetic run in fifty ended in another state."}, "notes": ["A learned potential took the relaxation's first steps, and DFT finished it. No distortion of lower symmetry was looked for, except any that an order of spins or orbitals brings, so the crystal may be unstable against one.", "The values with spin–orbit coupling rest on a further run, with no atom moved. All the others leave it out. In our tests on six compounds, our DFT code and VASP differed by 0.01 eV per atom on average in the coupling's effect on the formation energy.", "The hull is built from a list of measured and predicted phases of these elements, in the same method. Most of those were relaxed by a learned potential and then loosely by DFT, which in a few left the potential's cell as it was.", "In our tests the cohesive energies of 22 transition metals missed by 0.4 eV per atom on average, and a compound carries its elements' errors in proportion.", "The states at the Fermi level are averaged over about 0.1 eV.", "A label such as Pt1 counts that element's sites, in the structure's order.", "The formation energy is relative to fcc Ca, fcc Pt, fcc Cu and rhombohedral Sb.", "Our list of phases has no other structure of this formula, so none was compared."], "values": {"formation_energy_eV_per_atom": -0.698, "energy_above_hull_meV_per_atom": 113, "cohesive_energy_eV_per_atom": 4.23, "band_gap_eV": 0.0, "states_at_fermi_level_per_eV_per_atom": 0.31, "unenhanced_sommerfeld_coefficient_mJ_per_K2_per_mol_of_atoms": 0.72, "density_g_per_cm3": 9.01, "volume_Å3_per_atom": 22.41, "magnetic_order": "none", "formation_energy_with_spin_orbit_eV_per_atom": -0.676, "band_gap_with_spin_orbit_eV": 0.0, "states_at_fermi_level_with_spin_orbit_per_eV_per_atom": 0.3, "dimensions_of_bonding": 3, "is_polar": false, "nearest_neighbours_Å": {"Pt–Sb": 2.6, "Cu–Sb": 2.67, "Ca–Sb": 3.39}, "neighbours": {"Ca": "8 Sb (4 at 3.39 and 4 at 3.71 Å), 6 Pt (2 at 3.40 and 4 at 3.53 Å) and 2 Cu at 3.40 Å [1 more Sb at 3.96 Å]", "Pt1": "4 Sb at 2.67 Å, 4 Cu at 3.20 Å and 4 Ca at 3.40 Å", "Pt2": "5 Sb (1 at 2.60 and 4 at 2.68 Å) and 4 Ca at 3.53 Å", "Cu": "4 Sb at 2.67 Å, 4 Pt at 3.20 Å and 4 Ca at 3.40 Å", "Sb1 and Sb2": "4 Pt at 2.68 Å, 4 Sb at 3.20 Å and 4 Ca at 3.71 Å [distorted cuboctahedron]", "Sb3": "3 Pt (1 at 2.60 and 2 at 2.67 Å), 2 Cu at 2.67 Å and 4 Ca at 3.39 Å [1 more Ca at 3.96 Å]"}, "lowest_mixture_of_other_formulas": [{"formula": "CaPtSb", "space_group": "Pnma", "share_of_atoms": 0.6, "formation_energy_eV_per_atom": -1.086, "structure_is_from": "the Materials Project"}, {"formula": "PtSb2", "space_group": "Pa-3", "share_of_atoms": 0.3, "formation_energy_eV_per_atom": -0.53, "structure_is_from": "the Materials Project"}, {"formula": "Cu", "share_of_atoms": 0.1}], "energy_above_that_mixture_meV_per_atom": 113}, "structure": {"cell": {"a": 4.527, "c": 10.932}, "sites": [["Ca", "2g", 0, 0.5, 0.2316], ["Pt", "1a", 0, 0, 0], ["Pt", "2g", 0, 0.5, 0.6317], ["Cu", "1b", 0.5, 0.5, 0], ["Sb", "1c", 0.5, 0.5, 0.5], ["Sb", "1d", 0, 0, 0.5], ["Sb", "2g", 0, 0.5, 0.8698]], "relaxed_in": "r²SCAN", "before_relaxation": {"source": "a calculated one from the Alexandria database", "space_group": "P-4m2", "cell": {"a": 4.559, "c": 11.063}, "sites": [["Ca", "2g", 0, 0.5, 0.2299], ["Pt", "1a", 0, 0, 0], ["Pt", "2g", 0, 0.5, 0.6338], ["Cu", "1b", 0.5, 0.5, 0], ["Sb", "1c", 0.5, 0.5, 0.5], ["Sb", "1d", 0, 0, 0.5], ["Sb", "2g", 0, 0.5, 0.8704]]}}, "notes_on_the_results": {"notes": ["No lower state came from starting with parallel spins."]}, "run_times": {"relaxation_and_ground_state": ["The learned potential PET-MAD, first guess at the structure, which DFT may not use (10 atoms): 17 s on 4 vCPUs (AMD EPYC).", "Our DFT code, r²SCAN single point, 5 runs (10 atoms): from 9 s (144 k-points, light settings) to 23 s (144 k-points, spin-polarised, light settings) on 4 vCPUs (Intel Xeon), summing to 84 s.", "Our DFT code, r²SCAN relaxation (10 atoms, 192 k-points, 5 steps): 14 s on 16 vCPUs (Intel Xeon).", "Our DFT code, r²SCAN single point with band energies (10 atoms, 196 k-points, bands at 121 k-points): 14 s on 16 vCPUs (Intel Xeon).", "Our DFT code, r²SCAN single point with density of states (10 atoms, 147 k-points, 1,176-point k-mesh for the density of states): 17 s on 16 vCPUs (Intel Xeon).", "Our DFT code, r²SCAN+SOC single point with density of states (10 atoms, 147 k-points, 1,176-point k-mesh for the density of states): 62 s on 16 vCPUs (Intel Xeon).", "Together these used 35 vCPU-minutes."]}}